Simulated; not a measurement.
{"formula": "Y3NiAl", "space_group": "Pnma", "property": "optical response and colour of a metal", "method": {"name": "r²SCAN", "program": "dft", "known_error": "In our tests on 21 metals, its reflectance near 633 nm missed the measured one by 4 percentage points in the median, but by 19 to 28 in copper, TiN and AuAl₂, and in an earlier test by 38 in VN."}, "notes": ["The spectrum is that of independent particles, without local fields or spin–orbit coupling. The free electrons' damping isn't calculated, but taken as 0.1 eV. The transitions between bands are smeared by 0.1 eV, and their lifetimes, which would smooth peaks and dips, are left out.", "A reflectance is a flat surface's at normal incidence, and the colour is that of its mirror reflection in daylight. They and ε are means over polarisations. The film is free-standing and has that mean ε, and the sunlight is AM1.5G. The sphere is far smaller than the wavelength, and a value for a range is a mean over photon energy.", "The lowest plasmon is taken as the first energy at which ε₁ rises through zero with an ε₂ under 2, or under 5 if that zero is sharp. The strongest peak of energy loss can lie far higher. Over 8 eV ε₁ often grazes zero, so the plasmon can be many eV wide, and another zero could have counted. Its energy hasn't been tested against measurement."], "structure": {"cell": {"a": 11.458, "b": 3.785, "c": 11.314}, "sites": [["Y", "4c", 0.0362, 0.25, 0.119], ["Y", "4c", 0.3131, 0.25, 0.197], ["Y", "4c", 0.4193, 0.25, 0.884], ["Ni", "4c", 0.1457, 0.25, 0.8855], ["Al", "4c", 0.2724, 0.25, 0.4902]], "relaxed_in": "r²SCAN", "starting_structure": "a calculated one from the Alexandria database"}, "values": {"unscreened_plasma_energy_of_free_electrons_eV": 2.58, "least_unscreened_plasma_energy_over_polarisations_eV": 1.78, "polarisation_of_plasmon_and_onset": "along b", "lowest_plasmon_eV": 12.86, "interband_onset_eV": null, "reflectance_percent": {"450 nm": 54, "550 nm": 55, "633 nm": 54, "650 nm": 54}, "permittivity_at_633_nm": {"ε1": -2.6, "ε2": 16}, "interband_ε2": {"0.5 eV": 53, "0.75 eV": 48, "1 eV": 46, "1.25 eV": 32, "1.5 eV": 23, "2 eV": 16, "3 eV": 9.6, "5 eV": 5.3}, "plasmonic_quality_−ε1/ε2_at_633_nm": 0.16, "colour_CIELAB": {"L*": 79, "a*": 0, "b*": 0, "C*": 0}, "sunlight_absorbed_by_an_opaque_piece_percent": 40, "daylight_through_a_10_nm_film_percent": 28, "width_of_hyperbolic_range_eV": 0.0, "absorption_of_a_small_sphere_in_water_um2_per_um3": {"400 to 700 nm": 20, "700 to 1350 nm": 5.4}, "mean_interband_ε2_from_800_to_2500_nm": 40}, "ground_state": {"method": "r²SCAN", "program": "dft", "energy_above_hull_meV_per_atom": 69, "magnetic_order": "none"}, "notes_on_the_results": {"notes": ["The free electrons' plasma energy is 2.58 eV (1.8 along a, 3.6 along b and 2.0 along c). The plasmon is given for light polarised along b, where the crystal conducts best. With the transitions between bands, the lowest plasmon lies at 12.86 eV, where that polarisation's ε₁ rises through zero and ε₂, with the free electrons' part, is 0.41.", "For light polarised along b, the ε₂ of the transitions between bands is already over 1 at 0.3 eV, the lowest energy that is looked at, so no onset is given. A clear window, in which it stays under 1 just above the plasmon, is looked for only where the plasmon lies under 5 eV.", "At 633 nm, depending on the polarisation, it reflects 52% along a, 55% along b and 54% along c, a contrast of 3 points.", "The absorption of a small sphere of it in water has no strong, clear peak between 0.5 and 5 eV, but rises to 86 μm² per μm³ by 5 eV. The sphere's plasmon needs ε₁ near −3.5 and a small ε₂.", "From 0.3 eV, the lowest energy that is looked at, to 1.06 eV, ε₁ is negative for one polarisation and positive for another. But to count as hyperbolic it has to be larger in size than ε₂ in both, and no such range is 0.05 eV wide. Within that stretch it comes nearest at 0.62 eV, where ε is 16 + 51i along a, −15 + 45i along b and 13 + 54i along c."]}, "run_times": {"this_property": ["r²SCAN single point with independent-particle optics (20 atoms, 126 k-points, 63-point k-mesh for the optics, 328 bands, k·p interpolation between the k-points): 1.8 min on 16 vCPUs (Intel Xeon)."]}}